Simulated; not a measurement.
{"formula": "RbBa2Nb3O10", "space_group": "P4/mmm", "property": "spin–orbit splittings at the band edges", "method": {"name": "r²SCAN with spin–orbit coupling", "program": "dft", "known_error": "In our tests on 11 semiconductors with no atom heavier than tellurium, r²SCAN's split-off energies were typically 5% under the measured ones (in Carrier and Wei, arXiv:cond-mat/0403409), while its gaps are usually too narrow, and its spin splittings have had only one test against measurement (Sakano et al., arXiv:1205.3005)."}, "notes": ["The bands, and so the gap, were made self-consistent with spin–orbit coupling, with no atom moved.", "The crystal has an inversion, which with time reversal keeps every level twofold, so no band's spins are split.", "The remaining notes are on the crystal's structure and ground state.", "The gap in r²SCAN is typically 20 to 30% too narrow, by our tests."], "structure": {"cell": {"a": 3.965, "c": 15.635}, "sites": [["Rb", "1a", 0, 0, 0], ["Ba", "2g", 0, 0, 0.3548], ["Nb", "1d", 0.5, 0.5, 0.5], ["Nb", "2h", 0.5, 0.5, 0.2058], ["O", "2e", 0, 0.5, 0.5], ["O", "2h", 0.5, 0.5, 0.0937], ["O", "2h", 0.5, 0.5, 0.3742], ["O", "4i", 0, 0.5, 0.2313]], "relaxed_in": "r²SCAN", "starting_structure": "a calculated one, made by putting other elements into a structure from the Materials Project or the Crystallography Open Database and relaxing it with the learned potential PET-OMat"}, "values": {"r²SCAN_gap_without_the_coupling_eV": 1.92, "r²SCAN_gap_with_the_coupling_eV": 1.92, "valence_top_at": "M", "conduction_bottom_at": "Z", "valence_spin_splitting_meV": 0, "valence_spin_splitting_coefficient_α_eV_Å": 0, "conduction_spin_splitting_meV": 0, "conduction_spin_splitting_coefficient_α_eV_Å": 0}, "ground_state": {"method": "r²SCAN", "program": "dft", "energy_above_hull_meV_per_atom": 0, "magnetic_order": "none"}, "notes_on_the_results": {"notes": ["Without the coupling, neither edge is a threefold level that lies clear of the other bands, so no split-off energy is given."]}, "run_times": {"this_property": ["r²SCAN+SOC single point with band energies (16 atoms, 32 k-points, with a search for the band edges over many further k-points): 11 s on 16 vCPUs (Intel Xeon)."]}}